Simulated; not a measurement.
{"formula": "C37H18Cl12O6P2", "space_group": "R3", "property": "electric field gradients and quadrupole couplings", "method": {"name": "r²SCAN+rVV10", "program": "dft", "known_error": "In our tests on 74 crystals, 83 quadrupole couplings of various elements lay typically 10% from the measured ones, and within 25% four times in five, though small ones can be far off."}, "notes": ["The gradients are for atoms at rest. Vzz is the tensor's principal value of largest size. A coupling is the size of eQVzz/h, for the isotope's tabulated quadrupole moment Q (Stone, IAEA, INDC(NDS)-0833, 2021). A site's number counts its element's sites in the structure's order.", "Our tests had no ²H. Where water or a CH₃, NH₃ or NH₄ group turns, a measured coupling is an average, and can be far smaller.", "The remaining notes are on the crystal's structure and ground state.", "In a crystal of molecules, the gap in r²SCAN+rVV10 was typically 35 to 45% narrower than by G₀W₀ in our tests."], "structure": {"cell": {"a": 17.47, "c": 11.313}, "sites": [["C", "3a", 0, 0, 0], ["C", "9b", 0.0001, 0.1198, 0.6823], ["C", "9b", 0.1094, 0.0339, 0.7891], ["C", "9b", 0.1225, 0.7716, 0.0684], ["C", "9b", 0.1347, 0.3892, 0.3767], ["C", "9b", 0.1491, 0.7168, 0.1244], ["C", "9b", 0.1524, 0.4629, 0.3095], ["C", "9b", 0.1586, 0.1156, 0.4084], ["C", "9b", 0.1623, 0.0726, 0.3067], ["C", "9b", 0.1656, 0.8181, 0.9663], ["C", "9b", 0.1789, 0.3996, 0.483], ["C", "9b", 0.1835, 0.0911, 0.856], ["C", "9b", 0.1881, 0.4247, 0.9189], ["H", "9b", 0.0038, 0.2152, 0.5599], ["H", "9b", 0.032, 0.9643, 0.033], ["H", "9b", 0.045, 0.1077, 0.6307], ["H", "9b", 0.0864, 0.3236, 0.3461], ["H", "9b", 0.1767, 0.1179, 0.9391], ["H", "9b", 0.1651, 0.3425, 0.5359], ["P", "3a", 0, 0, 0.3597], ["P", "3a", 0, 0, 0.8415], ["O", "9b", 0.0063, 0.9239, 0.4499], ["O", "9b", 0.083, 0.0085, 0.2701], ["Cl", "9b", 0.0058, 0.7724, 0.5855], ["Cl", "9b", 0.0365, 0.7806, 0.1267], ["Cl", "9b", 0.0837, 0.5355, 0.5607], ["Cl", "9b", 0.1309, 0.4238, 0.7949]], "relaxed_in": "r²SCAN+rVV10", "starting_structure": "a measured one from the Crystallography Open Database"}, "values": {"sites": {"C1": {"Vzz_1e21_V_per_m2": 1.33, "asymmetry": 0.0}, "C2": {"Vzz_1e21_V_per_m2": 3.41, "asymmetry": 0.26}, "C3": {"Vzz_1e21_V_per_m2": -1.82, "asymmetry": 0.53}, "C4": {"Vzz_1e21_V_per_m2": 2.86, "asymmetry": 0.36}, "C5": {"Vzz_1e21_V_per_m2": 3.42, "asymmetry": 0.13}, "C6": {"Vzz_1e21_V_per_m2": 2.92, "asymmetry": 0.42}, "C7": {"Vzz_1e21_V_per_m2": 2.92, "asymmetry": 0.14}, "C8": {"Vzz_1e21_V_per_m2": -2.46, "asymmetry": 0.7}, "C9": {"Vzz_1e21_V_per_m2": -2.52, "asymmetry": 0.59}, "C10": {"Vzz_1e21_V_per_m2": 2.71, "asymmetry": 0.39}, "C11": {"Vzz_1e21_V_per_m2": 3.08, "asymmetry": 0.05}, "C12": {"Vzz_1e21_V_per_m2": 3.11, "asymmetry": 0.19}, "C13": {"Vzz_1e21_V_per_m2": 3.02, "asymmetry": 0.4}, "H1": {"Vzz_1e21_V_per_m2": 2.89, "asymmetry": 0.06, "isotope": "2H", "quadrupole_coupling_size_MHz": 0.2, "highest_NQR_line_MHz": 0.153}, "H2": {"Vzz_1e21_V_per_m2": 2.76, "asymmetry": 0.01, "isotope": "2H", "quadrupole_coupling_size_MHz": 0.191, "highest_NQR_line_MHz": 0.143}, "H3": {"Vzz_1e21_V_per_m2": 2.79, "asymmetry": 0.07, "isotope": "2H", "quadrupole_coupling_size_MHz": 0.193, "highest_NQR_line_MHz": 0.148}, "H4": {"Vzz_1e21_V_per_m2": 2.86, "asymmetry": 0.05, "isotope": "2H", "quadrupole_coupling_size_MHz": 0.198, "highest_NQR_line_MHz": 0.151}, "H5": {"Vzz_1e21_V_per_m2": 2.86, "asymmetry": 0.08, "isotope": "2H", "quadrupole_coupling_size_MHz": 0.198, "highest_NQR_line_MHz": 0.152}, "H6": {"Vzz_1e21_V_per_m2": 2.88, "asymmetry": 0.07, "isotope": "2H", "quadrupole_coupling_size_MHz": 0.199, "highest_NQR_line_MHz": 0.153}, "P1": {"Vzz_1e21_V_per_m2": 2.16, "asymmetry": 0.0}, "P2": {"Vzz_1e21_V_per_m2": -0.46, "asymmetry": 0.0}, "O1": {"Vzz_1e21_V_per_m2": 14.8, "asymmetry": 0.64, "isotope": "17O", "quadrupole_coupling_size_MHz": 9.15, "highest_NQR_line_MHz": 2.57}, "O2": {"Vzz_1e21_V_per_m2": 14.8, "asymmetry": 0.64, "isotope": "17O", "quadrupole_coupling_size_MHz": 9.15, "highest_NQR_line_MHz": 2.57}, "Cl1": {"Vzz_1e21_V_per_m2": 37.5, "asymmetry": 0.13, "Vzz_axis": "towards a neighbouring C", "isotope": "35Cl", "quadrupole_coupling_size_MHz": 74.0, "highest_NQR_line_MHz": 37.1}, "Cl2": {"Vzz_1e21_V_per_m2": 37.5, "asymmetry": 0.15, "Vzz_axis": "towards a neighbouring C", "isotope": "35Cl", "quadrupole_coupling_size_MHz": 74.1, "highest_NQR_line_MHz": 37.2}, "Cl3": {"Vzz_1e21_V_per_m2": 37.2, "asymmetry": 0.16, "Vzz_axis": "towards a neighbouring C", "isotope": "35Cl", "quadrupole_coupling_size_MHz": 73.5, "highest_NQR_line_MHz": 36.9}, "Cl4": {"Vzz_1e21_V_per_m2": 37.3, "asymmetry": 0.16, "Vzz_axis": "towards a neighbouring C", "isotope": "35Cl", "quadrupole_coupling_size_MHz": 73.7, "highest_NQR_line_MHz": 37.0}}}, "ground_state": {"method": "r²SCAN+rVV10", "program": "dft", "energy_above_hull_meV_per_atom": 278, "magnetic_order": "none"}, "notes_on_the_results": {"notes": ["By Löwdin's projections, Cl1's p orbital along the axis of Vzz holds 1.24 electrons, and the two across it 1.93 each on average; Cl2's p orbital along the axis of Vzz holds 1.25 electrons, and the two across it 1.93 each on average; Cl4's p orbital along the axis of Vzz holds 1.25 electrons, and the two across it 1.93 each on average. These counts move charge from anions to cations, so they compare only between sites with like neighbours, and to about 0.03 electron. In our tests such counts followed large changes of a gradient, but not always those of about 10%."]}, "run_times": {"this_property": ["r²SCAN+rVV10 single point with electric field gradients (75 atoms, 54 k-points): 55 s on 16 vCPUs (Intel Xeon).", "r²SCAN+rVV10 single point (75 atoms, 54 k-points): 1.7 min on 16 vCPUs (Intel Xeon).", "Together these used 42 vCPU-minutes."]}}